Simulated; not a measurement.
{"formula": "Cs3NpSn2Te6", "space_group": "C2/m", "property": "Bader charges", "method": {"name": "r²SCAN+rVV10, with Bader's analysis of the density", "program": "our DFT code", "known_error": "In our tests on over 100 crystals, our DFT code's and VASP's mean charges of an element differed by 0.01 e in the median, and by about 0.3 e at most, in perchlorates, where our DFT code's match a calculation with all the electrons."}, "notes": ["A Bader charge is not an oxidation state: in a salt it's usually smaller, and in an alloy it also counts how the atoms share the space.", "Our own script averages the atoms' charges, and gives any maximum of the density on a bond between two like atoms of a non-metal or metalloid to those atoms.", "Electrons between the atoms, as in an electride, count as an atom's unless the density has a maximum there.", "The values leave out spin–orbit coupling.", "The remaining notes are on the crystal's structure and ground state.", "A partly filled 5f shell has several states in r²SCAN, and a calculation can end in one that is up to 0.1 eV per atom above the lowest, with another gap and another ranking of the magnetic orders. In our tests, r²SCAN's volumes for metals with moments on uranium, plutonium or americium ran from 6% too small to 15% too large.", "The ground state's moments on neptunium are the spins alone, without the orbital moments that spin–orbit coupling brings. The real moments on neptunium, and their order, may be quite different, and in many such metals they vanish.", "DFT can miss strong correlation in the 5f bands of neptunium, so the real states at the Fermi level may be quite different.", "r²SCAN+rVV10 can give a metal moments that are too large, or that the real one lacks, and can choose the wrong order."], "caution": "The crystal's structure or ground state is in some doubt; see the notes after the results.", "values": {"mean_charges_e": {"Cs": 0.75, "Np": 1.69, "Sn": 0.8, "Te": -0.92}, "mean_basin_volumes_Å3": {"Cs": 40.7, "Np": 22.7, "Sn": 25.3, "Te": 46.8}}, "structure": {"cell": {"a": 7.919, "b": 13.708, "c": 9.162, "beta": 106.67}, "sites": [["Cs", "2a", 0, 0, 0], ["Cs", "4g", 0, 0.3284, 0], ["Np", "2d", 0, 0.5, 0.5], ["Sn", "4h", 0, 0.166, 0.5], ["Te", "4i", 0.2385, 0, 0.6898], ["Te", "8j", 0.2249, 0.3374, 0.6875]], "relaxed_in": "r²SCAN+rVV10", "starting_structure": "a calculated one from the Alexandria database"}, "ground_state": {"method": "r²SCAN+rVV10", "program": "our DFT code", "energy_above_hull_meV_per_atom": 63, "magnetic_order": "antiferromagnetic", "kind_of_order_is_decided_in_this_method": false}, "notes_on_the_results": {"notes": ["The remaining notes are on the crystal's structure and ground state.", "The magnetic order is undecided, since the lowest states are too close to rank with confidence."]}, "run_times": {"this_property": ["Our DFT code, r²SCAN+rVV10 single point with Bader charges (24 atoms, 96 k-points, spin-polarised): 3.6 min on 16 vCPUs (Intel Xeon)."]}}